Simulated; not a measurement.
{"formula": "Li8Sm7Ge10", "space_group": "Cmmm", "property": "optical response and colour of a metal", "method": {"name": "r²SCAN", "program": "our DFT code", "known_error": "In our tests on 21 metals, its reflectance near 633 nm missed the measured one by 4 percentage points in the median, but by 19 to 28 in copper, TiN and AuAl₂, and in an earlier test by 38 in VN."}, "notes": ["The spectrum is that of independent particles, without local fields or spin–orbit coupling. The free electrons' damping isn't calculated, but taken as 0.1 eV. The transitions between bands are smeared by 0.1 eV, and their lifetimes, which would smooth peaks and dips, are left out.", "A reflectance is a flat surface's at normal incidence, and the colour is that of its mirror reflection in daylight. They and ε are means over polarisations. The film is free-standing and has that mean ε, and the sunlight is AM1.5G. The sphere is far smaller than the wavelength, and a value for a range is a mean over photon energy.", "The 4f electrons of Sm are held in the core, so every transition from or to them is missing.", "The lowest plasmon is taken as the first energy at which ε₁ rises through zero with an ε₂ under 2, or under 5 if that zero is sharp. The strongest peak of energy loss can lie far higher. Over 8 eV ε₁ often grazes zero, so the plasmon can be many eV wide, and another zero could have counted. Its energy hasn't been tested against measurement.", "The remaining notes are on the crystal's structure and ground state.", "Sm is calculated as trivalent, with its 4f electrons held in the core, so their moment and levels are left out. Its PAW file is pslibrary's, regenerated with an added f projector that was set by agreement with VASP."], "structure": {"cell": {"a": 6.828, "b": 33.09, "c": 4.373}, "sites": [["Li", "8p", 0.1884, 0.3572, 0], ["Li", "8q", 0.1908, 0.0754, 0.5], ["Sm", "2a", 0, 0, 0], ["Sm", "4i", 0, 0.4428, 0], ["Sm", "4j", 0, 0.161, 0.5], ["Sm", "4j", 0, 0.2796, 0.5], ["Ge", "4h", 0.3146, 0, 0.5], ["Ge", "4i", 0, 0.0938, 0], ["Ge", "4j", 0, 0.3735, 0.5], ["Ge", "8p", 0.1832, 0.2152, 0]], "relaxed_in": "r²SCAN", "starting_structure": "a measured one from the Crystallography Open Database"}, "values": {"unscreened_plasma_energy_of_free_electrons_eV": 1.96, "least_unscreened_plasma_energy_over_polarisations_eV": 1.18, "polarisation_of_plasmon_and_onset": "along c", "lowest_plasmon_eV": 14.69, "interband_onset_eV": null, "reflectance_percent": {"450 nm": 46, "550 nm": 47, "633 nm": 46, "650 nm": 46}, "permittivity_at_633_nm": {"ε1": 8.7, "ε2": 17}, "interband_ε2": {"0.5 eV": 44, "0.75 eV": 22, "1 eV": 17, "1.25 eV": 15, "1.5 eV": 14, "2 eV": 17, "3 eV": 14, "5 eV": 9.0}, "colour_CIELAB": {"L*": 74, "a*": -1, "b*": 1, "C*": 1}, "sunlight_absorbed_by_an_opaque_piece_percent": 53, "daylight_through_a_10_nm_film_percent": 25, "width_of_hyperbolic_range_eV": 0.0, "absorption_of_a_small_sphere_in_water_um2_per_um3": {"400 to 700 nm": 13, "700 to 1350 nm": 6.0}, "mean_interband_ε2_from_800_to_2500_nm": 20}, "ground_state": {"method": "r²SCAN", "program": "our DFT code", "energy_above_hull_meV_per_atom": 0, "magnetic_order_without_4f_moments": "none"}, "notes_on_the_results": {"notes": ["The free electrons' plasma energy is 1.96 eV (1.9 along a, 1.2 along b and 2.6 along c). The plasmon is given for light polarised along c, where the crystal conducts best. That polarisation's ε₁ first rises through zero at 1.13 eV, but with an ε₂ of 17 that is too damped to count as a plasmon. The lowest zero that is sharp, or has little loss, is the plasmon at 14.69 eV.", "Up to 8 eV, the mean ε₂ of the transitions between bands has a local peak of 18 at 2.2 eV. For light polarised along c, the ε₂ of the transitions between bands is already over 1 at 0.3 eV, the lowest energy that is looked at, so no onset is given. A clear window, in which it stays under 1 just above the plasmon, is looked for only where the plasmon lies under 5 eV.", "At 633 nm, by axis, ε is 13 + 17i along a, 5.5 + 22i along b and 8.1 + 13i along c. Depending on the polarisation, it reflects 46% along a, 52% along b and 40% along c, a contrast of 11 points by the unrounded values.", "The absorption of a small sphere of it in water has no strong, clear peak between 0.5 and 5 eV, but rises to 59 μm² per μm³ by 5 eV. The sphere's plasmon needs ε₁ near −3.5 and a small ε₂.", "From 3.17 eV to 4.62 eV, ε₁ is negative for one polarisation and positive for another, and that is the widest of several such stretches. But to count as hyperbolic it has to be larger in size than ε₂ in both, and no such range is 0.05 eV wide. Within that stretch it comes nearest at 3.51 eV, where ε is −3.6 + 15i along a, 1.4 + 13i along b and 2.9 + 12i along c."]}, "run_times": {"this_property": ["Our DFT code, r²SCAN single point with independent-particle optics (25 atoms, 120 k-points, 60-point k-mesh for the optics, 298 bands, k·p interpolation between the k-points): 78 s on 16 vCPUs (AMD EPYC)."]}}